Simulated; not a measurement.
{"formula": "InAs2Se6", "space_group": "C2/c", "property": "band gap", "method": {"name": "HSE06, without phonons or spin–orbit coupling, but for the values that name the coupling", "program": "dft", "known_error": "In our tests HSE06 closed several narrow gaps, of up to 0.3 eV, and an optical one of 0.75 eV. A zero can also be false where the real crystal has a lower symmetry."}, "notes": ["The calculation keeps the crystal's symmetry, so it could miss a gap that needs orbitals or charges to order, or atoms to pair.", "The change that spin–orbit coupling makes to the gap is from HSE06 made self-consistent with it."], "caution": "The crystal's structure or ground state is in some doubt; see the notes after the results.", "structure": {"cell": {"a": 13.681, "b": 12.244, "c": 7.869, "beta": 123.3}, "sites": [["In", "4e", 0, 0.1503, 0.25], ["As", "8f", 0.1968, 0.4039, 0.4884], ["Se", "8f", 0.0636, 0.4476, 0.9856], ["Se", "8f", 0.1388, 0.2501, 0.5955], ["Se", "8f", 0.1415, 0.0445, 0.1855]], "relaxed_in": "r²SCAN+rVV10", "starting_structure": "a calculated one from the Alexandria database"}, "values": {"band_gap_eV": 0.0, "band_gap_with_spin_orbit_eV": 0.0}, "ground_state": {"method": "r²SCAN+rVV10", "program": "dft", "energy_above_hull_meV_per_atom": 109, "band_gap_eV": 0.0, "magnetic_order": "none"}, "notes_on_the_results": {"notes": ["The valence and conduction bands overlap, by at least 0.08 eV.", "With the coupling, the valence and conduction bands overlap, by at least 0.10 eV.", "The remaining notes are on the crystal's structure and ground state.", "The crystal's relaxation moved far from the starting structure.", "The ground state's bands, in r²SCAN+rVV10, touch or overlap only slightly, and that functional can close a real gap."]}, "run_times": {"this_property": ["HSE06 single point with band energies (18 atoms, 36 k-points, bands at 6 k-points): 5.2 min on 32 vCPUs (AMD EPYC).", "r²SCAN+SOC single point with band energies (18 atoms, 24 k-points, with a search for the band edges over many further k-points): 85 s on 16 vCPUs (AMD EPYC).", "HSE06+SOC single point with band energies (18 atoms, 36 k-points, bands at 2 k-points): 3.2 h on 8 vCPUs (AMD EPYC).", "r²SCAN single point (18 atoms, 18 k-points): 18 s on 4 vCPUs (AMD EPYC).", "r²SCAN single point (18 atoms, 180 k-points): 43 s on 16 vCPUs (AMD EPYC).", "r²SCAN single point with band energies, 2 runs (18 atoms, 105 k-points): 22 s (bands at 17 k-points) and 47 s (bands at 114 k-points) on 16 vCPUs (AMD EPYC).", "Together these used 29 vCPU-hours."]}}